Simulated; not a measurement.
{"formula": "NaAg2LuF8", "space_group": "I422", "property": "orbital make-up of the electronic states", "method": {"name": "r²SCAN, with Löwdin's projections of the states", "program": "our DFT code", "known_error": "In our tests on 61 crystals, our DFT code and VASP agreed within 0.05 eV on a centre and 1 point on a share nine times in ten, but another choice of orbitals often changes a share by 10 to 60% of itself, and typically moves a centre by 0.1 eV, or by 0.3 for an early metal's d and 0.7 for a metal's p."}, "notes": ["Our DFT code projects the states on free atoms' orbitals, made orthogonal by Löwdin's method, and our own script averages over energy, so counts and shares are approximate.", "A shell's centre is the mean energy of the middle 80% of its filled states, over all its element's atoms, and its marks are the means around their 10% and 90% points. Its count includes its share of the bonds, so a formally empty shell has one too.", "What a shell has below the lowest energy that is counted, as in the 2s bands of N, O and F, is left out, so its count can be short.", "Energies are from the valence-band top, and states are counted down to −12 eV. A shell may have gaps between its marks, so its centre is a mean and needn't be a level. Weight in a distant band can pull a mark far out, and the centre too.", "The shares of the highest filled and the lowest empty state are means over any states that are degenerate with them. Those within 0.3 eV can differ, since a flatter band nearby can outweigh that state.", "The rest of the states lies in shells that aren't named, such as most elements' outer s, or in no orbital, as between the atoms. Most metals' empty p shells aren't projected on, so their neighbours' counts and shares take in part of that weight.", "The d shell of Lu is wide enough to take in part of the neighbours' states, so its weight in the filled states can be too high.", "r²SCAN puts Lu's filled 4f levels too high, so their centre is too shallow.", "These states are calculated without spin–orbit coupling, which would split Lu 4f.", "The remaining notes are on the crystal's structure and ground state.", "r²SCAN can choose the wrong magnetic order, or give one to a crystal that really has none."], "caution": "The crystal's structure or ground state is in some doubt; see the notes after the results.", "values": {"filled_shells": {"Ag 4d": {"electrons_per_atom": 9.3, "centre_eV": -2.24, "lower_mark_eV": -4.7, "upper_mark_eV": -0.6}, "Lu 5d": {"electrons_per_atom": 0.9, "centre_eV": -3.81, "lower_mark_eV": -5.0, "upper_mark_eV": -1.7}, "Lu 4f": {"electrons_per_atom": 14.0, "centre_eV": -1.5, "lower_mark_eV": -2.1, "upper_mark_eV": -1.2}, "F 2p": {"electrons_per_atom": 5.6, "centre_eV": -3.04, "lower_mark_eV": -4.7, "upper_mark_eV": -1.2}}, "shares_within_0.3_eV_of_the_valence_band_top_percent": {"F 2p": 51, "Ag 4d": 45, "Lu 4f": 2, "Lu 5d": 1, "the rest": 2}, "shares_within_0.3_eV_of_the_conduction_band_bottom_percent": {"Ag 4d": 59, "F 2p": 37, "Lu 5d": 1, "the rest": 3}, "shares_of_the_highest_filled_state_percent": {"F 2p": 51, "Ag 4d": 45, "Lu 4f": 1, "the rest": 2}, "shares_of_the_lowest_empty_state_percent": {"Ag 4d": 59, "F 2p": 36, "Lu 5d": 1, "the rest": 3}}, "structure": {"cell": {"a": 5.436, "c": 10.759}, "sites": [["Na", "2a", 0, 0, 0], ["Ag", "4d", 0, 0.5, 0.25], ["Lu", "2b", 0, 0, 0.5], ["F", "16k", 0.1832, 0.2908, 0.6147]], "relaxed_in": "r²SCAN", "starting_structure": "a calculated one, made by putting other elements into a structure from the Materials Project or the Crystallography Open Database and relaxing it with the learned potential PET-OMat"}, "ground_state": {"method": "r²SCAN", "program": "our DFT code", "energy_above_hull_meV_per_atom": 1, "magnetic_order": "antiferromagnetic"}, "notes_on_the_results": {"notes": ["The remaining notes are on the crystal's structure and ground state.", "Without a U, the gap in r²SCAN of a compound with moments on an open d shell can be several times too narrow."]}, "run_times": {"this_property": ["Our DFT code, r²SCAN single point with density of states (24 atoms, 75 k-points, 600-point k-mesh for the density of states, spin-polarised): 1.7 min on 16 vCPUs (Intel Xeon)."]}}